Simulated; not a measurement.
{"formula": "VSe2", "space_group": "C2/m", "property": "relaxed structure and formation energy", "method": {"name": "r²SCAN+rVV10", "program": "dft", "known_error": "On layered crystals in our tests, it missed measured formation enthalpies by 0.08 eV per atom and volumes by 1.9% on average. Its competing phases and elements may have used any of our builds. Put on one zero, their energies agreed within 0.13 meV per atom in nine of ten, but about one magnetic run in fifty ended in another state."}, "notes": ["A learned potential took the relaxation's first steps, and DFT finished it. No distortion of lower symmetry was looked for, except any that an order of spins or orbitals brings, so the crystal may be unstable against one.", "The hull is built from a list of measured and predicted phases of these elements, in the same method. Most of those were relaxed by a learned potential and then loosely by DFT, which in a few left the potential's cell as it was.", "In our tests the cohesive energies of 22 transition metals missed by 0.4 eV per atom on average, and a compound carries its elements' errors in proportion.", "The states at the Fermi level are averaged over about 0.1 eV.", "The formation energy is relative to bcc V and trigonal Se.", "Without a U, r²SCAN+rVV10 can turn an insulating sulfide or selenide with moments into a metal, as r²SCAN did GaV₄S₈ in our tests, though most such metals had no gap in HSE06 either.", "r²SCAN+rVV10 can give a metal moments that are too large, or that the real one lacks, and can choose the wrong order."], "caution": "Some of these results are doubtful; see the notes after them.", "structure": {"cell": {"a": 5.821, "b": 3.438, "c": 6.597, "beta": 107.16}, "sites": [["V", "2a", 0, 0, 0], ["Se", "4i", 0.2517, 0, 0.7556]], "relaxed_in": "r²SCAN+rVV10", "before_relaxation": {"source": "a calculated one from the Open Quantum Materials Database", "space_group": "C2/m", "cell": {"a": 5.748, "b": 3.323, "c": 7.194, "beta": 101.26}, "sites": [["V", "2a", 0, 0, 0], ["Se", "4i", 0.2776, 0, 0.7762]]}}, "values": {"formation_energy_eV_per_atom": -0.84, "energy_above_hull_meV_per_atom": 16, "cohesive_energy_eV_per_atom": 4.29, "band_gap_eV": 0.0, "states_at_fermi_level_per_eV_per_atom": 0.47, "unenhanced_sommerfeld_coefficient_mJ_per_K2_per_mol_of_atoms": 1.11, "density_g_per_cm3": 5.5, "volume_Å3_per_atom": 21.03, "magnetic_order": "ferromagnetic", "kind_of_order_is_decided_in_this_method": false, "net_moment_μB_per_formula_unit": 1.12, "dimensions_of_bonding": 2, "is_polar": false, "nearest_neighbours_Å": {"V–Se": 2.48}, "neighbours": {"V": "6 Se (2 at 2.48 and 4 at 2.50 Å) [VSe₆ octahedron, angles 85 to 95°]", "Se": "3 V (1 at 2.48 and 2 at 2.50 Å)"}, "shortest_distances_of_other_pairs_Å": {"V–V": 3.38}, "lowest_mixture_of_other_formulas": [{"formula": "V5Se8", "space_group": "C2/m", "share_of_atoms": 0.747, "formation_energy_eV_per_atom": -0.987, "structure_is_from": "the Materials Project"}, {"formula": "V2Se9", "space_group": "C2/c", "share_of_atoms": 0.253, "formation_energy_eV_per_atom": -0.471, "structure_is_from": "the Materials Project"}], "energy_above_that_mixture_meV_per_atom": 16}, "notes_on_the_results": {"notes": ["Through its 6 Se, V shares edges with 6 V.", "The strongest bonds, judged by their lengths, form layers, and the shortest contact between those is Se–Se at 3.76 Å.", "Another structure of this formula, one built by analogy with a form of TaSe₂, in space group R3m, lies 11 meV per atom below the crystal. That structure has a formation energy of −0.851 eV per atom and 20.6 Å³ per atom, and is listed with 3 atoms in its primitive cell. On its own mesh of k-points, that structure's gap is 0.3 eV in r²SCAN+rVV10 (a full calculation may find another magnetic order, and a gap that differs by about 1 eV).", "Another structure of this formula, one from the Materials Project in space group P-3m1, lies 6 meV per atom below the crystal.", "The magnetic order is undecided, since the lowest states are too close to rank with confidence."]}, "run_times": {"relaxation_and_ground_state": ["The learned potential PET-OMat, first guess at the structure, which DFT may not use (3 atoms): 12 s on 4 vCPUs (AMD EPYC).", "r²SCAN+rVV10 single point, 10 runs (3 atoms): from 5 s (720 k-points, light settings) to 16 s (720 k-points, spin-polarised, light settings) on 4 vCPUs (AMD EPYC), summing to 1.9 min.", "r²SCAN+rVV10 single point, 12 runs (spin-polarised, light settings): from 6 s (6 atoms, 360 k-points) to 18 s (12 atoms, 200 k-points) on 16 vCPUs (AMD EPYC), summing to 1.8 min.", "r²SCAN+rVV10 relaxation, 15 runs: from 6 s (3 atoms, 605 k-points, 2 steps) to 1.7 min (12 atoms, 1,000 k-points, spin-polarised, 3 steps) on 16 vCPUs, summing to 9.1 min.", "r²SCAN+rVV10 single point with band energies (3 atoms, 4,000 k-points, bands at 894 k-points, spin-polarised): 35 s on 16 vCPUs (AMD EPYC).", "Together these used 3.2 vCPU-hours."]}}